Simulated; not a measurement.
{"formula": "Ti2Ni", "space_group": "Fd-3m", "property": "Raman spectrum", "method": {"name": "harmonic modes at Γ, from force constants by displacements in r²SCAN", "program": "The DFT code, with our own scripts for the modes and their symmetries", "known_error": "In our tests on 8 metals, half of 23 measured Raman lines were met within 2.1%, but three were 13 to 15% off."}, "notes": ["The lines' areas aren't calculated.", "Scattering by magnons is left out.", "The k-points can move a metal's low modes far: in our tests a denser mesh raised one by half in one metal, and made a large imaginary one real in another."], "caution": "Some of these results are doubtful; see the notes after them.", "structure": {"origin_choice": 2, "cell": {"a": 11.24}, "sites": [["Ti", "16c", 0, 0, 0], ["Ti", "48f", 0.4385, 0.125, 0.125], ["Ni", "32e", 0.2165, 0.2165, 0.2165]], "relaxed_in": "r²SCAN", "starting_structure": "a measured one from the Crystallography Open Database"}, "values": {"lines_allowed_by_symmetry": 9, "strongest_line_cm-1": null, "strongest_line_percent_of_area": null, "strongest_line_efficiency_1e-9_per_cm_per_sr": null, "total_efficiency_1e-9_per_cm_per_sr": null, "lines": [{"frequency_cm-1": 106, "symmetry": "T2g", "kinetic_energy_and_motion": "Ni 72%, Ti 28%"}, {"frequency_cm-1": 128, "symmetry": "A1g", "kinetic_energy_and_motion": "Ni 99%"}, {"frequency_cm-1": 148, "symmetry": "Eg", "kinetic_energy_and_motion": "Ti 59%, Ni 41%"}, {"frequency_cm-1": 161, "symmetry": "T2g", "kinetic_energy_and_motion": "Ti 70%, Ni 30%"}, {"frequency_cm-1": 179, "symmetry": "Eg", "kinetic_energy_and_motion": "Ni 59%, Ti 41%"}, {"frequency_cm-1": 182, "symmetry": "T2g", "kinetic_energy_and_motion": "Ni 94%"}, {"frequency_cm-1": 250, "symmetry": "T2g", "kinetic_energy_and_motion": "Ti 99%"}, {"frequency_cm-1": 255, "symmetry": "A1g", "kinetic_energy_and_motion": "Ti 99%"}, {"frequency_cm-1": 264, "symmetry": "T2g", "kinetic_energy_and_motion": "Ti 97%"}], "optical_modes_by_where_symmetry_allows_them": {"Raman": "2A1g + 2Eg + 5T2g", "infrared": "6T1u", "neither Raman nor infrared": "3A2u + 3Eu + 3T1g + 4T2u"}}, "ground_state": {"method": "r²SCAN", "program": "dft", "energy_above_hull_meV_per_atom": 0, "magnetic_order": "ferromagnetic", "kind_of_order_is_decided_in_this_method": false}, "notes_on_the_results": {"notes": ["In frozen waves, with the same functional and other k-points, the mode nearest to the one at 128 cm⁻¹ lies at 140, so that frequency is doubtful.", "In r²SCAN the crystal has no gap, so any laser would be in resonance.", "A separate calculation of its harmonic spectrum, by frozen waves, found no imaginary mode at its own wavevectors.", "The remaining notes are on the crystal's structure and ground state.", "The magnetic order is undecided, since the lowest states are too close to rank with confidence. DFT often gives a metal weak moments that the real one lacks, so this one's may not be real."]}, "run_times": {"this_property": ["r²SCAN finite-difference Γ-point phonons with their ground state (24 atoms, 7×7×7 k-mesh, spin-polarised): 30 min on 16 vCPUs (AMD EPYC)."]}}